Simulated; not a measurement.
{"guest": "P", "face": "Mo(321)", "about": "P on the face and between the atoms under it. That bears on whether it gathers at the face of a growing film of Mo, or is buried in it. The face was cut from the crystal with a = 3.15 Å. It has narrow (110) terraces, between close-packed steps.", "coverage": "1 P atom in the cell, or 1.8 on each nm²", "method": "Plane-wave PAW DFT in VASP 6.6.1, with its usual datasets at 450 eV. rev-vdW-DF2 made the structures, from the proposals of the learned potential PET-MAD. RPBE, BEEF-vdW and r²SCAN+rVV10 are single points on those, with all lengths scaled to each one's own lattice. The face is an ideal one, in a small cell with no other defect, and energies are electronic unless they say otherwise. The slab is Mo39, 9.9 Å thick with its lowest 12 atoms held, in a cell of 0.56 nm² by 23.6 Å. Its k-mesh is 3×3 for structures and 4×5 shifted for energies, which are extrapolated from a Gaussian smearing of 0.2 eV, and have a dipole correction. The slab's runs have no spin, and each state was tested for a magnet from one start in rev-vdW-DF2. Against rev-vdW-DF2's, lengths are +0.9% in RPBE, +0.6% in BEEF-vdW, +0.0% in r²SCAN+rVV10. A depth is measured from the surface that a ball of radius 4 Å traces as it rolls over the film's nuclei. An atom is on the face where that is negative, shallow down to 2.15 Å, and deep from there to 4.3 Å.", "search": "PET-MAD relaxed 224 starts of the atom, on the face and under it, and found 14 minima that leave the other atoms on their sites. DFT relaxed the lowest few of each zone, and also started in up to three shallow holes where PET-MAD has no minimum. A zone's state is the lowest that ended there. Any structure in which whole planes of the film had slid was set aside, even if lower, since these values are for the unfaulted film.", "known_errors": ["Our check against measurements, mostly quoted ones, had only lone atoms in pure metals, with no halogen and only two on a lattice site. It added the interstitials' zero-point energies. For the deepest H's energy against the enthalpy of solution in the bulk, in 14 cases (H), rev-vdW-DF2 was off by a mean 0.11 eV (24% of their mean size), and by 21% in the changes between them, which met our mark. The first figure is 42% in RPBE, 52% in BEEF-vdW and 23% in r²SCAN+rVV10. For the face's state against the deepest, beside the enthalpy of segregation, in 15 cases (C, S, Si and H), rev-vdW-DF2 was off by a mean 0.29 eV (23% of their mean size), and by 56% in the changes between them, which missed our mark. The first figure is 25% in RPBE, 25% in BEEF-vdW and 30% in r²SCAN+rVV10. Those on a lattice site were off by 0.70 eV (50%) and 0.75 eV (79%), against measurements that we had marked beforehand as weak.", "In random samples, the differences between a case's states and tops moved by a mean 0.01 eV (1% of their mean size) and at most 0.10 eV, in 174 cases, with two more k-points each way in rev-vdW-DF2. Lone atoms' formation energies then moved by a mean 0.01 eV (1% of their mean size) and at most 0.14 eV, in 171 cases. The Bader charges' grid wasn't tested.", "Our DFT code, a second code with its own datasets, differed on the energies between states and tops by a mean 0.02 eV (1% of their mean size) and at most 0.14 eV, in 122 cases, and in r²SCAN+rVV10 by a mean 0.02 eV (1% of their mean size) and at most 0.15 eV, in 122 cases. It didn't repeat the formation energies.", "On lattice sites, a larger slab moved those differences in rev-vdW-DF2 by a mean 0.11 eV (13% of their mean size) and at most 0.53 eV, in 18 cases, and the formation energies by a mean 0.09 eV (5% of their mean size) and at most 0.59 eV, in 20 cases.", "Between the atoms, a larger slab moved those differences in rev-vdW-DF2 by a mean 0.08 eV (4% of their mean size) and at most 0.37 eV, in 9 cases, and the formation energies by a mean 0.05 eV (4% of their mean size) and at most 0.20 eV, in 9 cases.", "With three times the starts, on the same potential, 1 of 119 states and 1 of 15 tops were new or over 0.05 eV lower."], "states": {"on the face": {"formation_energy_eV": {"from": "PH3 less 3/2 H2, in the gas", "rev-vdW-DF2": -2.76, "RPBE": -2.27, "BEEF-vdW": -2.59, "r²SCAN+rVV10": -2.83, "range": "0.56 eV, 21% of their mean size", "signs": "agree"}, "in_rev-vdW-DF2": {"depth_Å": -1.78, "height_over_the_clean_face's_outermost_atoms_Å": 0.61, "nearest_neighbours_Å": {"Mo": [2.48, 2.49, 2.52, 2.63]}, "bader_charge_e": -0.79, "largest_move_of_a_film_atom_Å": 0.11, "strain_energy_of_the_film_without_its_guests_on_the_structures_mesh_eV": 0.16, "wavenumbers_cm-1": "149 251 290", "it_and_its_neighbours_Å": "P 0.00 0.00 0.61; Mo 0.67 2.02 -0.67; Mo -1.17 -0.42 -1.56; Mo 0.70 -2.35 0.02; Mo 1.62 -0.40 -1.43"}}, "shallow": "No minimum was found that leaves the other atoms on their sites. DFT's starts there ended 4 with one of the film's atoms moved by over 1.5 Å. The lowest structure at that depth, with one of the film's atoms moved by over 1.5 Å, lies +1.94 eV from the state on the face, in rev-vdW-DF2 on the structures' mesh.", "deep": "No minimum was found that leaves the other atoms on their sites. DFT's starts there ended 7 with one of the film's atoms moved by over 1.5 Å. The lowest structure at that depth, with one of the film's atoms moved by over 1.5 Å, lies +2.99 eV from the state on the face, in rev-vdW-DF2 on the structures' mesh."}, "run_times": ["rev-vdW-DF2 single points on a crystal at several volumes in VASP (1 atoms): 353 s on 16 vCPUs (AMD EPYC).", "RPBE single points on a crystal at several volumes in VASP (1 atoms): 25 s on 16 vCPUs (AMD EPYC).", "BEEF-vdW single points on a crystal at several volumes in VASP (1 atoms): 420 s on 16 vCPUs (AMD EPYC).", "r²SCAN+rVV10 single points on a crystal at several volumes in VASP (1 atoms): 94 s on 16 vCPUs (AMD EPYC).", "a search with the learned potential PET-MAD, 3 runs (39 to 40 atoms): 37 to 278 s each on 16 vCPUs (AMD EPYC, Intel Xeon).", "rev-vdW-DF2 relaxation of a slab in VASP, with the learned potential PET-MAD choosing the steps, 15 runs (39 to 40 atoms): 544 to 4,435 s each on 16 vCPUs (AMD EPYC, Intel Xeon).", "rev-vdW-DF2 single point on a slab in VASP, with Bader's charges by critic2, 2 runs (39 to 40 atoms): 517 to 639 s each on 16 vCPUs (Intel Xeon).", "RPBE, BEEF-vdW and r²SCAN+rVV10 single points on a slab in VASP, 2 runs (39 to 40 atoms): 3,189 to 3,642 s each on 16 vCPUs (AMD EPYC).", "rev-vdW-DF2 test for spin in VASP (39 atoms): 1,044 s on 16 vCPUs (AMD EPYC).", "rev-vdW-DF2 test for spin, force constants of a guest, and single point without it in VASP (40 atoms): 2,270 s on 16 vCPUs (Intel Xeon).", "rev-vdW-DF2 relaxation of a molecule, and its single points in four functionals, in VASP, 2 runs (2 to 4 atoms): 132 to 197 s each on 16 vCPUs (AMD EPYC)."]}